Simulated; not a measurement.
{"material": "amorphous Ta₀.₆Si₀.₄O₂.₃ on 4H-SiC", "family": "amorphous insulators on GaN and silicon carbide", "design": {"channel": "4H-SiC", "host": "Ta", "guest": "Si", "share": 0.4, "nitrogen": 0}, "what": "one periodic stack of amorphous Ta₀.₆Si₀.₄O₂.₃ and 4H-SiC(0001), with two interfaces", "formula": "Ta18C120H24O81Si132", "method": "Quenched from the melt with the learned potential PET-MAD, and partly relaxed in r²SCAN with the channel's inner planes held. The barriers use this stack's line-up, HSE06 edges for the channel, and dielectric-dependent PBE0 edges for the vibrating glass. The channel is two mirrored halves, whose backs are capped with hydrogen and face each other across a gap.", "check_against_measurements": {"summary": "Barriers for holes were compared with 18 photoemission values from three groups, mostly of simple oxides on GaN. A change of insulator within one group's values was 0.63 eV off, against 1.03 eV for predicting no change, but among the metal oxides alone it was hardly better than predicting no change. Barriers for electrons failed the same check (1.6 eV off, no better than no change), and oxynitrides, the interface's own dipole and the other properties are unchecked.", "properties": {"barrier for holes": {"bar": "missed, with an error in a change of 0.63 eV, where 0.5 was allowed and predicting no change gives 1.03", "least_change_taken_as_resolved": "0.65 eV"}}, "failed": {"barrier for electrons": "an error in a change of 1.63 eV, against a bar of 0.50 and 1.60 for predicting no change"}}, "known_limit": "Against 12 measured cases on GaN and SiC, ten of this method's conduction edges were within about 0.8 eV, as often high as low. MgO's was about 3 eV too low, and that of an oxide of Al and Ti 1.5 eV too high. So a change in the barrier for electrons between insulators was no better than predicting none.", "caveats": ["By our own rule, a cell is partly crystallised if its cations' strongest Bragg peak is over half a perfect crystal's. Glassy ones have 0.15 to 0.4 of it, and some lie between.", "The hybrid's gaps of these glasses can miss those of real films by about 2 eV either way. Silica's is 9.9 eV against a measured 8.9 (Afanas'ev and Stesmans, 2000), and MgO's barriers on GaN are 2.3 eV for holes and 0.1 for electrons, against a measured 1.2 and 2.8 (Supardan and colleagues, 2019)."], "quench_ps": 13.8, "partly_crystallised": false, "strongest_bragg_peak_of_the_cations": 0.251, "barriers_ev": {"electrons": 1.065, "holes": 2.175}, "r2scan_gap_at_one_k_point_ev": 2.747, "largest_force_left_ev_angstrom": 0.073, "structure_from_learned_potential": {"lattice_angstrom": [[9.228, 5.328, 0.0], [-9.228, 5.328, 0.0], [0.0, 0.0, 45.834]], "sites_fractional": [["Si", 0.0026, 0.5025, 0.5973], ["Si", 0.1601, 0.8296, 0.5973], ["Si", 0.9983, 0.0064, 0.599], ["Si", 0.1691, 0.3293, 0.599], ["Si", 0.332, 0.6663, 0.5972], ["Si", 0.3357, 0.1664, 0.5977], ["Si", 0.5011, 0.4981, 0.597], ["Si", 0.6662, 0.8326, 0.5983], ["Si", 0.4945, 0.9911, 0.6003], ["Si", 0.6625, 0.3299, 0.5971], ["Si", 0.8336, 0.6715, 0.5977], ["Si", 0.8288, 0.1722, 0.5978], ["C", 0.166, 0.6668, 0.5832], ["C", 0.3313, 0.9969, 0.5854], ["C", 0.1674, 0.1648, 0.5844], ["C", 0.3325, 0.4979, 0.585], ["C", 0.5003, 0.8316, 0.5842], ["C", 0.4993, 0.332, 0.5828], ["C", 0.6658, 0.6668, 0.584], ["C", 0.8315, 0.0034, 0.5851], ["C", 0.6591, 0.1622, 0.5844], ["C", 0.8321, 0.5002, 0.585], ["C", 0.998, 0.8387, 0.584], ["C", 0.0026, 0.3341, 0.5849], ["Si", 0.1665, 0.6667, 0.5426], ["Si", 0.3333, 0.9995, 0.5436], ["Si", 0.1666, 0.1659, 0.5431], ["Si", 0.3328, 0.4993, 0.5433], ["Si", 0.5004, 0.8335, 0.5432], ["Si", 0.5, 0.333, 0.5424], ["Si", 0.6664, 0.6667, 0.5429], ["Si", 0.833, 0.0006, 0.5434], ["Si", 0.6646, 0.1652, 0.5432], ["Si", 0.8329, 0.5001, 0.5432], ["Si", 0.9998, 0.835, 0.543], ["Si", 0.0009, 0.3335, 0.5433], ["C", 0.1667, 0.5, 0.5294], ["C", 0.3333, 0.8333, 0.5294], ["C", 0.1667, 1.0, 0.5294], ["C", 0.3333, 0.3333, 0.5294], ["C", 0.5, 0.6667, 0.5294], ["C", 0.5, 0.1667, 0.5294], ["C", 0.6667, 0.5, 0.5294], ["C", 0.8333, 0.8333, 0.5294], ["C", 0.6667, 1.0, 0.5294], ["C", 0.8333, 0.3333, 0.5294], ["C", 0.0, 0.6667, 0.5294], ["C", 0.0, 0.1667, 0.5294], ["Si", 0.1667, 0.5, 0.488], ["Si", 0.3333, 0.8333, 0.488], ["Si", 0.1667, 1.0, 0.488], ["Si", 0.3333, 0.3333, 0.488], ["Si", 0.5, 0.6667, 0.488], ["Si", 0.5, 0.1667, 0.488], ["Si", 0.6667, 0.5, 0.488], ["Si", 0.8333, 0.8333, 0.488], ["Si", 0.6667, 1.0, 0.488], ["Si", 0.8333, 0.3333, 0.488], ["Si", 0.0, 0.6667, 0.488], ["Si", 0.0, 0.1667, 0.488], ["C", 0.1667, 0.6667, 0.4743], ["C", 0.3333, 0.0, 0.4743], ["C", 0.1667, 0.1667, 0.4743], ["C", 0.3333, 0.5, 0.4743], ["C", 0.5, 0.8333, 0.4743], ["C", 0.5, 0.3333, 0.4743], ["C", 0.6667, 0.6667, 0.4743], ["C", 0.8333, 0.0, 0.4743], ["C", 0.6667, 0.1667, 0.4743], ["C", 0.8333, 0.5, 0.4743], ["C", 0.0, 0.8333, 0.4743], ["C", 0.0, 0.3333, 0.4743], ["Si", 0.1667, 0.6667, 0.4331], ["Si", 0.3333, 0.0, 0.4331], ["Si", 0.1667, 0.1667, 0.4331], ["Si", 0.3333, 0.5, 0.4331], ["Si", 0.5, 0.8333, 0.4331], ["Si", 0.5, 0.3333, 0.4331], ["Si", 0.6667, 0.6667, 0.4331], ["Si", 0.8333, 0.0, 0.4331], ["Si", 0.6667, 0.1667, 0.4331], ["Si", 0.8333, 0.5, 0.4331], ["Si", 0.0, 0.8333, 0.4331], ["Si", 0.0, 0.3333, 0.4331], ["C", 1.0, 0.5, 0.4195], ["C", 0.1667, 0.8333, 0.4195], ["C", 0.0, 0.0, 0.4195], ["C", 0.1667, 0.3333, 0.4195], ["C", 0.3333, 0.6667, 0.4195], ["C", 0.3333, 0.1667, 0.4195], ["C", 0.5, 0.5, 0.4195], ["C", 0.6667, 0.8333, 0.4195], ["C", 0.5, 1.0, 0.4195], ["C", 0.6667, 0.3333, 0.4195], ["C", 0.8333, 0.6667, 0.4195], ["C", 0.8333, 0.1667, 0.4195], ["Si", 1.0, 0.5, 0.3782], ["Si", 0.1667, 0.8333, 0.3782], ["Si", 0.0, 0.0, 0.3782], ["Si", 0.1667, 0.3333, 0.3782], ["Si", 0.3333, 0.6667, 0.3782], ["Si", 0.3333, 0.1667, 0.3782], ["Si", 0.5, 0.5, 0.3782], ["Si", 0.6667, 0.8333, 0.3782], ["Si", 0.5, 1.0, 0.3782], ["Si", 0.6667, 0.3333, 0.3782], ["Si", 0.8333, 0.6667, 0.3782], ["Si", 0.8333, 0.1667, 0.3782], ["C", 0.1667, 0.6667, 0.3644], ["C", 0.3333, 0.0, 0.3644], ["C", 0.1667, 0.1667, 0.3644], ["C", 0.3333, 0.5, 0.3644], ["C", 0.5, 0.8333, 0.3644], ["C", 0.5, 0.3333, 0.3644], ["C", 0.6667, 0.6667, 0.3644], ["C", 0.8333, 0.0, 0.3644], ["C", 0.6667, 0.1667, 0.3644], ["C", 0.8333, 0.5, 0.3644], ["C", 0.0, 0.8333, 0.3644], ["C", 0.0, 0.3333, 0.3644], ["H", 0.1667, 0.6667, 0.3411], ["H", 0.3333, 0.0, 0.3411], ["H", 0.1667, 0.1667, 0.3411], ["H", 0.3333, 0.5, 0.3411], ["H", 0.5, 0.8333, 0.3411], ["H", 0.5, 0.3333, 0.3411], ["H", 0.6667, 0.6667, 0.3411], ["H", 0.8333, 0.0, 0.3411], ["H", 0.6667, 0.1667, 0.3411], ["H", 0.8333, 0.5, 0.3411], ["H", 0.0, 0.8333, 0.3411], ["H", 0.0, 0.3333, 0.3411], ["Si", 0.9996, 0.5025, 0.0005], ["Si", 0.165, 0.8388, 0.9997], ["Si", 0.9968, 0.0077, 0.0008], ["Si", 0.1651, 0.3341, 0.0029], ["Si", 0.3337, 0.6695, 0.0016], ["Si", 0.3293, 0.1667, 0.0004], ["Si", 0.4983, 0.5082, 0.9997], ["Si", 0.6766, 0.8414, 0.9981], ["Si", 0.5052, 0.0034, 0.9983], ["Si", 0.6644, 0.3473, 0.9965], ["Si", 0.8325, 0.6696, 0.0002], ["Si", 0.835, 0.1757, 0.0008], ["C", 0.1662, 0.6723, 0.0131], ["C", 0.3361, 0.0026, 0.0126], ["C", 0.1661, 0.1676, 0.0149], ["C", 0.3324, 0.5026, 0.0146], ["C", 0.5045, 0.8374, 0.0125], ["C", 0.4957, 0.3373, 0.0122], ["C", 0.6666, 0.6704, 0.0137], ["C", 0.8333, 0.0075, 0.0145], ["C", 0.6653, 0.1755, 0.0116], ["C", 0.8328, 0.5031, 0.0134], ["C", 0.9986, 0.8388, 0.0131], ["C", 0.0013, 0.3386, 0.0152], ["Si", 0.1663, 0.6677, 0.0548], ["Si", 0.3343, 0.0005, 0.0546], ["Si", 0.1665, 0.1664, 0.0556], ["Si", 0.3337, 0.5004, 0.0555], ["Si", 0.5016, 0.8346, 0.0544], ["Si", 0.4996, 0.3341, 0.0543], ["Si", 0.6665, 0.6674, 0.0547], ["Si", 0.833, 0.0009, 0.0551], ["Si", 0.666, 0.1687, 0.0539], ["Si", 0.8326, 0.4998, 0.0546], ["Si", 0.9995, 0.8341, 0.0547], ["Si", 0.9999, 0.334, 0.0556], ["C", 0.1667, 0.5, 0.0685], ["C", 0.3333, 0.8333, 0.0685], ["C", 0.1667, 1.0, 0.0685], ["C", 0.3333, 0.3333, 0.0685], ["C", 0.5, 0.6667, 0.0685], ["C", 0.5, 0.1667, 0.0685], ["C", 0.6667, 0.5, 0.0685], ["C", 0.8333, 0.8333, 0.0685], ["C", 0.6667, 1.0, 0.0685], ["C", 0.8333, 0.3333, 0.0685], ["C", 0.0, 0.6667, 0.0685], ["C", 0.0, 0.1667, 0.0685], ["Si", 0.1667, 0.5, 0.1099], ["Si", 0.3333, 0.8333, 0.1099], ["Si", 0.1667, 1.0, 0.1099], ["Si", 0.3333, 0.3333, 0.1099], ["Si", 0.5, 0.6667, 0.1099], ["Si", 0.5, 0.1667, 0.1099], ["Si", 0.6667, 0.5, 0.1099], ["Si", 0.8333, 0.8333, 0.1099], ["Si", 0.6667, 1.0, 0.1099], ["Si", 0.8333, 0.3333, 0.1099], ["Si", 0.0, 0.6667, 0.1099], ["Si", 0.0, 0.1667, 0.1099], ["C", 0.1667, 0.6667, 0.1236], ["C", 0.3333, 0.0, 0.1236], ["C", 0.1667, 0.1667, 0.1236], ["C", 0.3333, 0.5, 0.1236], ["C", 0.5, 0.8333, 0.1236], ["C", 0.5, 0.3333, 0.1236], ["C", 0.6667, 0.6667, 0.1236], ["C", 0.8333, 0.0, 0.1236], ["C", 0.6667, 0.1667, 0.1236], ["C", 0.8333, 0.5, 0.1236], ["C", 0.0, 0.8333, 0.1236], ["C", 0.0, 0.3333, 0.1236], ["Si", 0.1667, 0.6667, 0.1648], ["Si", 0.3333, 0.0, 0.1648], ["Si", 0.1667, 0.1667, 0.1648], ["Si", 0.3333, 0.5, 0.1648], ["Si", 0.5, 0.8333, 0.1648], ["Si", 0.5, 0.3333, 0.1648], ["Si", 0.6667, 0.6667, 0.1648], ["Si", 0.8333, 0.0, 0.1648], ["Si", 0.6667, 0.1667, 0.1648], ["Si", 0.8333, 0.5, 0.1648], ["Si", 0.0, 0.8333, 0.1648], ["Si", 0.0, 0.3333, 0.1648], ["C", 1.0, 0.5, 0.1784], ["C", 0.1667, 0.8333, 0.1784], ["C", 0.0, 0.0, 0.1784], ["C", 0.1667, 0.3333, 0.1784], ["C", 0.3333, 0.6667, 0.1784], ["C", 0.3333, 0.1667, 0.1784], ["C", 0.5, 0.5, 0.1784], ["C", 0.6667, 0.8333, 0.1784], ["C", 0.5, 1.0, 0.1784], ["C", 0.6667, 0.3333, 0.1784], ["C", 0.8333, 0.6667, 0.1784], ["C", 0.8333, 0.1667, 0.1784], ["Si", 1.0, 0.5, 0.2197], ["Si", 0.1667, 0.8333, 0.2197], ["Si", 0.0, 0.0, 0.2197], ["Si", 0.1667, 0.3333, 0.2197], ["Si", 0.3333, 0.6667, 0.2197], ["Si", 0.3333, 0.1667, 0.2197], ["Si", 0.5, 0.5, 0.2197], ["Si", 0.6667, 0.8333, 0.2197], ["Si", 0.5, 1.0, 0.2197], ["Si", 0.6667, 0.3333, 0.2197], ["Si", 0.8333, 0.6667, 0.2197], ["Si", 0.8333, 0.1667, 0.2197], ["C", 0.1667, 0.6667, 0.2335], ["C", 0.3333, 0.0, 0.2335], ["C", 0.1667, 0.1667, 0.2335], ["C", 0.3333, 0.5, 0.2335], ["C", 0.5, 0.8333, 0.2335], ["C", 0.5, 0.3333, 0.2335], ["C", 0.6667, 0.6667, 0.2335], ["C", 0.8333, 0.0, 0.2335], ["C", 0.6667, 0.1667, 0.2335], ["C", 0.8333, 0.5, 0.2335], ["C", 0.0, 0.8333, 0.2335], ["C", 0.0, 0.3333, 0.2335], ["H", 0.1667, 0.6667, 0.2568], ["H", 0.3333, 0.0, 0.2568], ["H", 0.1667, 0.1667, 0.2568], ["H", 0.3333, 0.5, 0.2568], ["H", 0.5, 0.8333, 0.2568], ["H", 0.5, 0.3333, 0.2568], ["H", 0.6667, 0.6667, 0.2568], ["H", 0.8333, 0.0, 0.2568], ["H", 0.6667, 0.1667, 0.2568], ["H", 0.8333, 0.5, 0.2568], ["H", 0.0, 0.8333, 0.2568], ["H", 0.0, 0.3333, 0.2568], ["O", 0.6541, 0.3854, 0.9619], ["O", 0.4277, 0.755, 0.9147], ["O", 0.0018, 0.7002, 0.8462], ["Si", 0.4931, 0.7873, 0.7964], ["Ta", 0.7067, 0.0541, 0.7147], ["Ta", 0.802, 0.8111, 0.6638], ["O", 0.0865, 0.4072, 0.7582], ["O", 0.4321, 0.6624, 0.683], ["Si", 0.2323, 0.9924, 0.9417], ["Si", 0.0239, 0.0786, 0.8577], ["Ta", 0.8539, 0.3462, 0.6628], ["O", 0.6345, 0.0893, 0.7492], ["O", 0.3305, 0.6526, 0.9664], ["O", 0.165, 0.4845, 0.9198], ["O", 0.5083, 0.4779, 0.6324], ["O", 0.8583, 0.3743, 0.8606], ["O", 0.8337, 0.4659, 0.8087], ["O", 0.0194, 0.4975, 0.6893], ["O", 0.0482, 0.9563, 0.8425], ["Ta", 0.4731, 0.5141, 0.6981], ["Ta", 0.5108, 0.9573, 0.9211], ["O", 0.0046, 0.1828, 0.9247], ["O", 0.9366, 0.2075, 0.7231], ["Si", 0.9766, 0.7738, 0.7615], ["Si", 0.6929, 0.6507, 0.7915], ["Si", 0.0673, 0.1795, 0.6582], ["O", 0.8194, 0.2021, 0.6322], ["O", 0.3364, 0.9723, 0.9199], ["O", 0.0968, 0.1157, 0.6885], ["O", 0.8479, 0.1973, 0.9658], ["O", 0.5009, 0.5386, 0.91], ["O", 0.475, 0.2691, 0.8914], ["Ta", 0.8501, 0.9498, 0.9255], ["Ta", 0.6753, 0.5569, 0.936], ["Si", 0.1423, 0.1847, 0.943], ["O", 0.1764, 0.3033, 0.6344], ["O", 0.0517, 0.6841, 0.7493], ["O", 0.8269, 0.5078, 0.6692], ["Ta", 0.3991, 0.8009, 0.6658], ["O", 0.0024, 0.035, 0.965], ["Si", 0.6656, 0.1175, 0.7842], ["O", 0.824, 0.6623, 0.9648], ["O", 0.164, 0.855, 0.9638], ["O", 0.1346, 0.8066, 0.632], ["O", 0.2215, 0.4043, 0.8075], ["O", 0.7252, 0.4789, 0.9051], ["O", 0.8414, 0.2032, 0.7892], ["O", 0.5826, 0.1007, 0.8905], ["O", 0.0224, 0.9031, 0.7383], ["O", 0.9072, 0.9989, 0.8838], ["O", 0.8264, 0.3141, 0.9134], ["Ta", 0.0394, 0.2523, 0.7915], ["O", 0.6727, 0.6602, 0.6849], ["O", 0.4018, 0.6909, 0.8244], ["O", 0.1823, 0.1997, 0.8707], ["O", 0.0634, 0.1402, 0.7643], ["O", 0.3611, 0.1882, 0.6334], ["O", 0.1558, 0.5163, 0.8523], ["O", 0.5144, 0.9985, 0.9621], ["Ta", 0.9704, 0.3421, 0.9372], ["O", 0.2961, 0.1438, 0.9637], ["O", 0.9983, 0.4898, 0.965], ["O", 0.6013, 0.2203, 0.794], ["O", 0.8027, 0.6812, 0.7643], ["O", 0.6779, 0.8273, 0.634], ["Si", 0.9692, 0.8071, 0.8254], ["O", 0.5371, 0.9351, 0.6949], ["O", 0.1038, 0.5751, 0.8011], ["O", 0.2307, 0.5987, 0.7243], ["Ta", 0.023, 0.6773, 0.6637], ["O", 0.5888, 0.9622, 0.8013], ["O", 0.37, 0.7642, 0.7723], ["O", 0.704, 0.9882, 0.9188], ["O", 0.1314, 0.0389, 0.9234], ["O", 0.7836, 0.9512, 0.739], ["Ta", 0.9913, 0.526, 0.8363], ["O", 0.0029, 0.2806, 0.6716], ["O", 0.2215, 0.765, 0.68], ["O", 0.5935, 0.7225, 0.7859], ["O", 0.643, 0.3216, 0.6338], ["O", 0.969, 0.8031, 0.6805], ["O", 0.7361, 0.2198, 0.6919], ["O", 0.2809, 0.3239, 0.9245], ["O", 0.4802, 0.9616, 0.6356], ["Ta", 0.6791, 0.3048, 0.8827], ["O", 0.2571, 0.3879, 0.7004], ["O", 0.5063, 0.5271, 0.7352], ["O", 0.3842, 0.4777, 0.8554], ["O", 0.9904, 0.0294, 0.636], ["Si", 0.5016, 0.3332, 0.6472], ["O", 0.9943, 0.1566, 0.8294], ["O", 0.7818, 0.7539, 0.9183], ["Ta", 0.1005, 0.4026, 0.7118], ["Si", 0.6585, 0.3729, 0.8112], ["O", 0.4944, 0.3533, 0.6813], ["O", 0.4985, 0.5281, 0.9633], ["Ta", 0.3554, 0.5655, 0.9329], ["O", 0.6006, 0.4778, 0.7986], ["O", 0.0039, 0.5104, 0.633], ["O", 0.8219, 0.9712, 0.6872], ["O", 0.7967, 0.7356, 0.8199], ["O", 0.8462, 0.6982, 0.6328], ["O", 0.0459, 0.8309, 0.7937], ["O", 0.712, 0.8572, 0.9637], ["Si", 0.2913, 0.5237, 0.8342], ["Ta", 0.1791, 0.6225, 0.7623], ["O", 0.6119, 0.3321, 0.845], ["Ta", 0.3595, 0.3449, 0.8857], ["Ta", 0.9746, 0.0405, 0.7245], ["O", 0.1603, 0.3196, 0.9671], ["O", 0.3306, 0.6721, 0.6323]]}, "structure_after_r2scan": {"lattice_angstrom": [[9.228, 5.328, 0.0], [-9.228, 5.328, 0.0], [0.0, 0.0, 45.834]], "sites_fractional": [["Si", 0.003, 0.5002, 0.5973], ["Si", 0.1607, 0.8275, 0.5974], ["Si", 0.9989, 0.0037, 0.5983], ["Si", 0.1685, 0.3268, 0.5987], ["Si", 0.3323, 0.6644, 0.597], ["Si", 0.3357, 0.1646, 0.5976], ["Si", 0.5006, 0.4963, 0.597], ["Si", 0.6666, 0.8306, 0.5983], ["Si", 0.4952, 0.9896, 0.6002], ["Si", 0.663, 0.3287, 0.5969], ["Si", 0.8333, 0.6684, 0.5971], ["Si", 0.8292, 0.1703, 0.5979], ["C", 0.1663, 0.665, 0.5832], ["C", 0.3314, 0.9953, 0.5856], ["C", 0.1677, 0.163, 0.5841], ["C", 0.3323, 0.4961, 0.585], ["C", 0.5008, 0.83, 0.5842], ["C", 0.4995, 0.3308, 0.5828], ["C", 0.6655, 0.6647, 0.584], ["C", 0.8316, 0.0017, 0.5852], ["C", 0.6599, 0.161, 0.5844], ["C", 0.8327, 0.4983, 0.585], ["C", 0.9986, 0.8362, 0.584], ["C", 0.0025, 0.3321, 0.5848], ["Si", 0.1666, 0.6663, 0.5427], ["Si", 0.3332, 0.9991, 0.5436], ["Si", 0.1667, 0.1655, 0.543], ["Si", 0.3328, 0.499, 0.5433], ["Si", 0.5005, 0.8332, 0.5432], ["Si", 0.5, 0.3328, 0.5424], ["Si", 0.6662, 0.6663, 0.5429], ["Si", 0.8329, 0.0003, 0.5434], ["Si", 0.6646, 0.1648, 0.5432], ["Si", 0.833, 0.4996, 0.5432], ["Si", 1.0, 0.8347, 0.543], ["Si", 0.0009, 0.3332, 0.5433], ["C", 0.1667, 0.5, 0.5294], ["C", 0.3333, 0.8333, 0.5294], ["C", 0.1667, 1.0, 0.5294], ["C", 0.3333, 0.3333, 0.5294], ["C", 0.5, 0.6667, 0.5294], ["C", 0.5, 0.1667, 0.5294], ["C", 0.6667, 0.5, 0.5294], ["C", 0.8333, 0.8333, 0.5294], ["C", 0.6667, 1.0, 0.5294], ["C", 0.8333, 0.3333, 0.5294], ["C", 0.0, 0.6667, 0.5294], ["C", 0.0, 0.1667, 0.5294], ["Si", 0.1667, 0.5, 0.488], ["Si", 0.3333, 0.8333, 0.488], ["Si", 0.1667, 1.0, 0.488], ["Si", 0.3333, 0.3333, 0.488], ["Si", 0.5, 0.6667, 0.488], ["Si", 0.5, 0.1667, 0.488], ["Si", 0.6667, 0.5, 0.488], ["Si", 0.8333, 0.8333, 0.488], ["Si", 0.6667, 1.0, 0.488], ["Si", 0.8333, 0.3333, 0.488], ["Si", 0.0, 0.6667, 0.488], ["Si", 0.0, 0.1667, 0.488], ["C", 0.1667, 0.6667, 0.4743], ["C", 0.3333, 0.0, 0.4743], ["C", 0.1667, 0.1667, 0.4743], ["C", 0.3333, 0.5, 0.4743], ["C", 0.5, 0.8333, 0.4743], ["C", 0.5, 0.3333, 0.4743], ["C", 0.6667, 0.6667, 0.4743], ["C", 0.8333, 0.0, 0.4743], ["C", 0.6667, 0.1667, 0.4743], ["C", 0.8333, 0.5, 0.4743], ["C", 0.0, 0.8333, 0.4743], ["C", 0.0, 0.3333, 0.4743], ["Si", 0.1667, 0.6667, 0.4331], ["Si", 0.3333, 0.0, 0.4331], ["Si", 0.1667, 0.1667, 0.4331], ["Si", 0.3333, 0.5, 0.4331], ["Si", 0.5, 0.8333, 0.4331], ["Si", 0.5, 0.3333, 0.4331], ["Si", 0.6667, 0.6667, 0.4331], ["Si", 0.8333, 0.0, 0.4331], ["Si", 0.6667, 0.1667, 0.4331], ["Si", 0.8333, 0.5, 0.4331], ["Si", 0.0, 0.8333, 0.4331], ["Si", 0.0, 0.3333, 0.4331], ["C", 1.0, 0.5, 0.4195], ["C", 0.1667, 0.8333, 0.4195], ["C", 0.0, 0.0, 0.4195], ["C", 0.1667, 0.3333, 0.4195], ["C", 0.3333, 0.6667, 0.4195], ["C", 0.3333, 0.1667, 0.4195], ["C", 0.5, 0.5, 0.4195], ["C", 0.6667, 0.8333, 0.4195], ["C", 0.5, 1.0, 0.4195], ["C", 0.6667, 0.3333, 0.4195], ["C", 0.8333, 0.6667, 0.4195], ["C", 0.8333, 0.1667, 0.4195], ["Si", 1.0, 0.5, 0.3782], ["Si", 0.1667, 0.8333, 0.3782], ["Si", 0.0, 0.0, 0.3782], ["Si", 0.1667, 0.3333, 0.3782], ["Si", 0.3333, 0.6667, 0.3782], ["Si", 0.3333, 0.1667, 0.3782], ["Si", 0.5, 0.5, 0.3782], ["Si", 0.6667, 0.8333, 0.3782], ["Si", 0.5, 1.0, 0.3782], ["Si", 0.6667, 0.3333, 0.3782], ["Si", 0.8333, 0.6667, 0.3782], ["Si", 0.8333, 0.1667, 0.3782], ["C", 0.1667, 0.6667, 0.3644], ["C", 0.3333, 0.0, 0.3644], ["C", 0.1667, 0.1667, 0.3644], ["C", 0.3333, 0.5, 0.3644], ["C", 0.5, 0.8333, 0.3644], ["C", 0.5, 0.3333, 0.3644], ["C", 0.6667, 0.6667, 0.3644], ["C", 0.8333, 0.0, 0.3644], ["C", 0.6667, 0.1667, 0.3644], ["C", 0.8333, 0.5, 0.3644], ["C", 0.0, 0.8333, 0.3644], ["C", 0.0, 0.3333, 0.3644], ["H", 0.1667, 0.6667, 0.3411], ["H", 0.3333, 0.0, 0.3411], ["H", 0.1667, 0.1667, 0.3411], ["H", 0.3333, 0.5, 0.3411], ["H", 0.5, 0.8333, 0.3411], ["H", 0.5, 0.3333, 0.3411], ["H", 0.6667, 0.6667, 0.3411], ["H", 0.8333, 0.0, 0.3411], ["H", 0.6667, 0.1667, 0.3411], ["H", 0.8333, 0.5, 0.3411], ["H", 0.0, 0.8333, 0.3411], ["H", 0.0, 0.3333, 0.3411], ["Si", 0.0005, 0.5001, 0.0006], ["Si", 0.1656, 0.8362, 0.9999], ["Si", 0.9971, 0.0048, 0.0011], ["Si", 0.1657, 0.332, 0.0029], ["Si", 0.3344, 0.6672, 0.0014], ["Si", 0.3296, 0.1641, 0.0005], ["Si", 0.4993, 0.506, 0.0], ["Si", 0.6774, 0.8389, 0.9983], ["Si", 0.5057, 0.0007, 0.9984], ["Si", 0.6651, 0.3442, 0.9968], ["Si", 0.8331, 0.667, 0.0003], ["Si", 0.8357, 0.1727, 0.0011], ["C", 0.167, 0.6701, 0.0131], ["C", 0.3367, 0.0007, 0.0126], ["C", 0.1669, 0.1659, 0.015], ["C", 0.3327, 0.5005, 0.0146], ["C", 0.5046, 0.8349, 0.0125], ["C", 0.496, 0.3348, 0.0122], ["C", 0.6675, 0.6684, 0.0138], ["C", 0.8338, 0.0052, 0.0147], ["C", 0.6658, 0.1731, 0.0117], ["C", 0.8338, 0.5011, 0.0134], ["C", 0.9991, 0.8364, 0.0131], ["C", 0.002, 0.3364, 0.0153], ["Si", 0.1664, 0.6673, 0.0548], ["Si", 0.3344, 0.0001, 0.0545], ["Si", 0.1666, 0.1662, 0.0556], ["Si", 0.3336, 0.5, 0.0554], ["Si", 0.5016, 0.8339, 0.0543], ["Si", 0.4994, 0.3335, 0.0543], ["Si", 0.6666, 0.667, 0.0547], ["Si", 0.8331, 0.0005, 0.0552], ["Si", 0.6661, 0.1682, 0.054], ["Si", 0.8328, 0.4994, 0.0546], ["Si", 0.9994, 0.8336, 0.0547], ["Si", 0.0001, 0.3337, 0.0556], ["C", 0.1667, 0.5, 0.0685], ["C", 0.3333, 0.8333, 0.0685], ["C", 0.1667, 1.0, 0.0685], ["C", 0.3333, 0.3333, 0.0685], ["C", 0.5, 0.6667, 0.0685], ["C", 0.5, 0.1667, 0.0685], ["C", 0.6667, 0.5, 0.0685], ["C", 0.8333, 0.8333, 0.0685], ["C", 0.6667, 1.0, 0.0685], ["C", 0.8333, 0.3333, 0.0685], ["C", 0.0, 0.6667, 0.0685], ["C", 0.0, 0.1667, 0.0685], ["Si", 0.1667, 0.5, 0.1099], ["Si", 0.3333, 0.8333, 0.1099], ["Si", 0.1667, 1.0, 0.1099], ["Si", 0.3333, 0.3333, 0.1099], ["Si", 0.5, 0.6667, 0.1099], ["Si", 0.5, 0.1667, 0.1099], ["Si", 0.6667, 0.5, 0.1099], ["Si", 0.8333, 0.8333, 0.1099], ["Si", 0.6667, 1.0, 0.1099], ["Si", 0.8333, 0.3333, 0.1099], ["Si", 0.0, 0.6667, 0.1099], ["Si", 0.0, 0.1667, 0.1099], ["C", 0.1667, 0.6667, 0.1236], ["C", 0.3333, 0.0, 0.1236], ["C", 0.1667, 0.1667, 0.1236], ["C", 0.3333, 0.5, 0.1236], ["C", 0.5, 0.8333, 0.1236], ["C", 0.5, 0.3333, 0.1236], ["C", 0.6667, 0.6667, 0.1236], ["C", 0.8333, 0.0, 0.1236], ["C", 0.6667, 0.1667, 0.1236], ["C", 0.8333, 0.5, 0.1236], ["C", 0.0, 0.8333, 0.1236], ["C", 0.0, 0.3333, 0.1236], ["Si", 0.1667, 0.6667, 0.1648], ["Si", 0.3333, 0.0, 0.1648], ["Si", 0.1667, 0.1667, 0.1648], ["Si", 0.3333, 0.5, 0.1648], ["Si", 0.5, 0.8333, 0.1648], ["Si", 0.5, 0.3333, 0.1648], ["Si", 0.6667, 0.6667, 0.1648], ["Si", 0.8333, 0.0, 0.1648], ["Si", 0.6667, 0.1667, 0.1648], ["Si", 0.8333, 0.5, 0.1648], ["Si", 0.0, 0.8333, 0.1648], ["Si", 0.0, 0.3333, 0.1648], ["C", 1.0, 0.5, 0.1784], ["C", 0.1667, 0.8333, 0.1784], ["C", 0.0, 0.0, 0.1784], ["C", 0.1667, 0.3333, 0.1784], ["C", 0.3333, 0.6667, 0.1784], ["C", 0.3333, 0.1667, 0.1784], ["C", 0.5, 0.5, 0.1784], ["C", 0.6667, 0.8333, 0.1784], ["C", 0.5, 1.0, 0.1784], ["C", 0.6667, 0.3333, 0.1784], ["C", 0.8333, 0.6667, 0.1784], ["C", 0.8333, 0.1667, 0.1784], ["Si", 1.0, 0.5, 0.2197], ["Si", 0.1667, 0.8333, 0.2197], ["Si", 0.0, 0.0, 0.2197], ["Si", 0.1667, 0.3333, 0.2197], ["Si", 0.3333, 0.6667, 0.2197], ["Si", 0.3333, 0.1667, 0.2197], ["Si", 0.5, 0.5, 0.2197], ["Si", 0.6667, 0.8333, 0.2197], ["Si", 0.5, 1.0, 0.2197], ["Si", 0.6667, 0.3333, 0.2197], ["Si", 0.8333, 0.6667, 0.2197], ["Si", 0.8333, 0.1667, 0.2197], ["C", 0.1667, 0.6667, 0.2335], ["C", 0.3333, 0.0, 0.2335], ["C", 0.1667, 0.1667, 0.2335], ["C", 0.3333, 0.5, 0.2335], ["C", 0.5, 0.8333, 0.2335], ["C", 0.5, 0.3333, 0.2335], ["C", 0.6667, 0.6667, 0.2335], ["C", 0.8333, 0.0, 0.2335], ["C", 0.6667, 0.1667, 0.2335], ["C", 0.8333, 0.5, 0.2335], ["C", 0.0, 0.8333, 0.2335], ["C", 0.0, 0.3333, 0.2335], ["H", 0.1667, 0.6667, 0.2568], ["H", 0.3333, 0.0, 0.2568], ["H", 0.1667, 0.1667, 0.2568], ["H", 0.3333, 0.5, 0.2568], ["H", 0.5, 0.8333, 0.2568], ["H", 0.5, 0.3333, 0.2568], ["H", 0.6667, 0.6667, 0.2568], ["H", 0.8333, 0.0, 0.2568], ["H", 0.6667, 0.1667, 0.2568], ["H", 0.8333, 0.5, 0.2568], ["H", 0.0, 0.8333, 0.2568], ["H", 0.0, 0.3333, 0.2568], ["O", 0.6543, 0.3801, 0.962], ["O", 0.4309, 0.7479, 0.9145], ["O", 0.0344, 0.6884, 0.8455], ["Si", 0.5131, 0.7684, 0.7972], ["Ta", 0.7218, 0.0431, 0.7138], ["Ta", 0.8069, 0.8051, 0.6625], ["O", 0.1045, 0.3921, 0.7574], ["O", 0.4366, 0.6566, 0.6822], ["Si", 0.2335, 0.9857, 0.9418], ["Si", 0.0321, 0.0646, 0.8584], ["Ta", 0.8596, 0.3408, 0.6636], ["O", 0.6485, 0.0666, 0.7495], ["O", 0.3316, 0.6477, 0.9661], ["O", 0.1682, 0.4782, 0.9198], ["O", 0.5065, 0.4746, 0.6325], ["O", 0.8736, 0.3689, 0.863], ["O", 0.8526, 0.4457, 0.8097], ["O", 0.0273, 0.4902, 0.6895], ["O", 0.0541, 0.9341, 0.8468], ["Ta", 0.4799, 0.5105, 0.6979], ["Ta", 0.5122, 0.9498, 0.9215], ["O", 0.0082, 0.1776, 0.9247], ["O", 0.9489, 0.1936, 0.7233], ["Si", 0.9999, 0.7697, 0.7631], ["Si", 0.7148, 0.6322, 0.7929], ["Si", 0.0711, 0.1717, 0.6578], ["O", 0.8215, 0.1997, 0.6325], ["O", 0.3387, 0.9666, 0.92], ["O", 0.1065, 0.1086, 0.6875], ["O", 0.8507, 0.1913, 0.9661], ["O", 0.5031, 0.5303, 0.9102], ["O", 0.4826, 0.2599, 0.892], ["Ta", 0.8528, 0.9432, 0.9257], ["Ta", 0.6771, 0.5498, 0.9364], ["Si", 0.1447, 0.1778, 0.9432], ["O", 0.175, 0.298, 0.634], ["O", 0.0759, 0.6786, 0.7526], ["O", 0.8346, 0.5035, 0.6701], ["Ta", 0.406, 0.7974, 0.6652], ["O", 0.0045, 0.0308, 0.9651], ["Si", 0.6838, 0.0969, 0.7842], ["O", 0.8263, 0.6579, 0.9649], ["O", 0.1652, 0.8498, 0.964], ["O", 0.1352, 0.8019, 0.6322], ["O", 0.2447, 0.3865, 0.8067], ["O", 0.7294, 0.4739, 0.9052], ["O", 0.8594, 0.184, 0.7885], ["O", 0.5888, 0.0935, 0.8911], ["O", 0.0409, 0.8924, 0.7385], ["O", 0.9111, 0.9944, 0.8841], ["O", 0.8275, 0.3073, 0.9151], ["Ta", 0.0592, 0.239, 0.7907], ["O", 0.6785, 0.658, 0.6845], ["O", 0.4174, 0.6738, 0.8249], ["O", 0.1896, 0.1873, 0.8714], ["O", 0.0829, 0.1285, 0.7633], ["O", 0.3607, 0.1856, 0.6334], ["O", 0.1723, 0.4907, 0.8524], ["O", 0.5166, 0.9941, 0.9622], ["Ta", 0.9752, 0.3363, 0.938], ["O", 0.2951, 0.1382, 0.9637], ["O", 0.0015, 0.4856, 0.9652], ["O", 0.6208, 0.2001, 0.7946], ["O", 0.8263, 0.6698, 0.7658], ["O", 0.6785, 0.8245, 0.6342], ["Si", 0.9894, 0.7929, 0.8272], ["O", 0.5523, 0.9307, 0.6936], ["O", 0.1182, 0.5432, 0.8013], ["O", 0.238, 0.5875, 0.7241], ["Ta", 0.0317, 0.6722, 0.6642], ["O", 0.6079, 0.9432, 0.8019], ["O", 0.3922, 0.7414, 0.7725], ["O", 0.7059, 0.9801, 0.9192], ["O", 0.1312, 0.0304, 0.9236], ["O", 0.7997, 0.9342, 0.7376], ["Ta", 0.0098, 0.5071, 0.8371], ["O", 0.0057, 0.271, 0.6718], ["O", 0.2291, 0.7609, 0.6805], ["O", 0.6156, 0.7044, 0.7881], ["O", 0.6435, 0.3209, 0.6336], ["O", 0.9746, 0.7976, 0.68], ["O", 0.7483, 0.2154, 0.6934], ["O", 0.2848, 0.3162, 0.925], ["O", 0.4823, 0.9596, 0.6355], ["Ta", 0.6882, 0.2976, 0.8835], ["O", 0.2642, 0.38, 0.6988], ["O", 0.5091, 0.5236, 0.735], ["O", 0.4049, 0.4604, 0.8544], ["O", 0.9923, 0.0226, 0.6355], ["Si", 0.5019, 0.33, 0.6469], ["O", 0.0109, 0.1382, 0.8285], ["O", 0.7825, 0.7472, 0.9185], ["Ta", 0.1079, 0.3912, 0.7112], ["Si", 0.6773, 0.3531, 0.8114], ["O", 0.5003, 0.3498, 0.6812], ["O", 0.5006, 0.5248, 0.9635], ["Ta", 0.358, 0.5593, 0.9329], ["O", 0.6212, 0.4577, 0.7979], ["O", 0.0067, 0.5064, 0.6332], ["O", 0.8327, 0.9682, 0.6863], ["O", 0.8157, 0.709, 0.822], ["O", 0.843, 0.6902, 0.6324], ["O", 0.0661, 0.8335, 0.7952], ["O", 0.7154, 0.8525, 0.9641], ["Si", 0.3088, 0.5044, 0.8336], ["Ta", 0.1982, 0.6072, 0.763], ["O", 0.6258, 0.3148, 0.8451], ["Ta", 0.366, 0.3338, 0.8863], ["Ta", 0.9897, 0.0275, 0.724], ["O", 0.1605, 0.3156, 0.967], ["O", 0.3313, 0.6687, 0.6322]]}, "definitions": "The barrier for holes is the channel's valence edge less the insulator's, and that for electrons is the insulator's conduction edge less the channel's. By our own rule, the glass's valence edge passes over one filled level for every 20 anions, which in oxides usually puts it 0.2 to 0.7 eV under the highest, and with nitrogen can put it further. Its conduction edge passes over up to as many empty levels that are spread over fewer than ten atoms.", "run_times": ["r²SCAN and HSE06 on the channel's crystal (8 atoms): 8 s on 16 vCPUs (Intel Xeon).", "melt, quench and vibrations of the glass with PET-MAD, 6 runs (99 atoms): 1,942 to 2,043 s each on 4 vCPUs (AMD EPYC).", "r²SCAN relaxation of the glass in the DFT code, 6 runs (99 atoms): 217 to 488 s each on 16 vCPUs (AMD EPYC, Intel Xeon).", "levels of the glass in the DFT code, once with HSE06 and twice with dielectric-dependent PBE0, 6 runs (99 atoms): 219 to 528 s each on 16 vCPUs (AMD EPYC, Intel Xeon).", "melt and quench of the insulator on the channel with PET-MAD, 10 runs (279 atoms): 925 to 2,031 s each on 16 vCPUs (AMD EPYC, Intel Xeon).", "r²SCAN relaxation of the stack in the DFT code, 10 runs (375 atoms): 217 to 557 s each on 16 vCPUs (AMD EPYC, Intel Xeon)."]}